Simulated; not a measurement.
{"formula": "Bi2Se3", "space_group": "R-3m", "property": "core-level shift in X-ray photoemission", "of": {"line": "Bi 4f", "reference": "bismuth, in space group 166"}, "method": {"name": "r²SCAN without spin–orbit coupling, with a core electron taken out of one atom in a supercell of 80 atoms, and the valence electrons relaxed (ΔSCF). Our own script subtracts the reference crystal's result", "program": "VASP 6.6.1, with our DFT code and pydefect 0.10.1 for a charged supercell's images", "known_error": "In our tests on 31 lines of mostly covalent crystals with a gap and no oxygen or halogen, it missed the measured shifts by 0.3 eV on average, usually too high, and by about 0.9 in diamond, AlN and ZnS, while in ionic oxides most shifts were about 1 eV too high."}, "notes": ["The hole leaves the supercell charged. The screening part includes a correction of +0.10 eV for its periodic images, with the electrons' permittivity of 11.2 to 17.9 that our DFT code gives in r²SCAN.", "Counted from the valence band's top, as the known error's measurements of such crystals are too, a shift tells as much of that top as of the atom's charge. Counted from the Fermi level, as most spectra are, the line would lie higher by up to that top's real distance from the conduction band. The top is r²SCAN's, whose error differs between kinds of state, so a small shift between two crystals with unlike tops may be the functional's.", "A positive shift is a higher binding energy than the reference's. The initial-state part is from the level's depth in the ground state, and the screening part is positive where the hole is screened less well than in the reference. Satellites, vibrations and surfaces are left out.", "The level's depth is from the crystal's own cell, and the screening part from two runs of the supercell with the same settings, with the hole and without. There the hole's atom is a species of its own, and the others may have softer PAW files.", "The reference was calculated at its measured structure.", "The remaining notes are on the crystal's structure and ground state.", "Without spin–orbit coupling, the gap in r²SCAN+rVV10 of a compound of Pb, Bi or Po can be far wider than the real one, as it is in PbTe and Bi₂Te₃.", "With spin–orbit coupling a gap in r²SCAN+rVV10 is usually too narrow, so it needn't be nearer the real one than the gap without."], "caution": "Some of these results are doubtful; see the notes after them.", "values": {"binding_energy_from_the_valence_band_top_eV": 157.63, "binding_energy_shift_eV": 0.63, "initial_state_part_eV": 0.32, "screening_part_eV": 0.31, "counted_from": "the valence band's top", "reference_counted_from": "the Fermi level"}, "structure": {"cell": {"a": 4.144, "c": 29.345}, "sites": [["Bi", "6c", 0, 0, 0.3992], ["Se", "3a", 0, 0, 0], ["Se", "6c", 0, 0, 0.2145]], "relaxed_in": "r²SCAN+rVV10", "starting_structure": "a measured one from the Crystallography Open Database"}, "ground_state": {"method": "r²SCAN+rVV10", "program": "our DFT code", "energy_above_hull_meV_per_atom": 0, "magnetic_order": "none"}, "notes_on_the_results": {"notes": ["In the supercell of the reference, bismuth, the hole raises the Fermi level by 0.3 eV, so these energies may all be too low by up to that much."]}, "run_times": {"this_property": ["Our DFT code, r²SCAN DFPT permittivity and Born charges with their ground state (5 atoms, 338 k-points, further k-points of its own for the field's response): 58 s on 16 vCPUs (Intel Xeon).", "pydefect, image-charge correction: 2 s on 4 vCPUs (AMD EPYC).", "Its runs, timed or not, include those on its reference."]}}